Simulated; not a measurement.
{"formula": "Cs3Na2PuCl9", "space_group": "P-3m1", "property": "effective masses", "method": {"name": "r²SCAN+rVV10 without spin–orbit coupling or phonons, as the bare bands' conductivity masses, averaged over each edge's carriers at 300 K", "program": "The DFT code and BoltzTraP2 26.3.1"}, "notes": ["A carrier's mass is the harmonic mean over directions.", "The distance to the next band is the least at one k-point, among the states within 0.1 eV of the edge.", "A density-of-states mass is that of one band with both spins which would hold as many carriers.", "Spin–orbit coupling splits a degenerate valence top, and can make the holes' density-of-states mass lighter.", "The moments are held in their order, which a real crystal may have lost at 300 K. Another order, even of nearly the same energy, can halve or double a heavy mass.", "Values are capped at 50 mₑ. A heavier mass is only rough, and the interpolation's noise can make it far too light.", "In reality an actinide's 5f bands are much changed by spin–orbit coupling and by correlation, which are left out, so the figures for any edge that is made of them are only a rough guide.", "The remaining notes are on the crystal's structure and ground state.", "A partly filled 5f shell has several states in r²SCAN, and a calculation can end in one that is up to 0.1 eV per atom above the lowest, with another gap and another ranking of the magnetic orders.", "r²SCAN puts the filled 5f levels of plutonium too high and the empty ones too low, so the real gap may be much wider than r²SCAN's, as it was by 1.5 to 2 eV in our tests of three dioxides.", "The ground state's two gaps alone don't show whether spin–orbit coupling has inverted the bands.", "r²SCAN+rVV10 can choose the wrong magnetic order, or give one to a crystal that really has none."], "caution": "Some of these results are doubtful; see the notes after them.", "values": {"electron_mass_mₑ": "over 50", "electron_masses_by_direction_mₑ": {"in the ab plane": "over 50", "along c": 38}, "electron_density_of_states_mass_mₑ": 8.2, "effective_density_of_conduction_states_at_300_K_per_cm3": 5.9e+20, "conduction_bottom_at": "A", "distance_to_the_next_conduction_band_of_its_spin_eV": 0.21, "distance_to_the_conduction_bottom_of_the_other_spin_eV": 1.08, "hole_mass_mₑ": 3.8, "hole_masses_by_direction_mₑ": {"in the ab plane": 2.5, "along c": "over 50"}, "hole_density_of_states_mass_mₑ": 8.7, "effective_density_of_valence_states_at_300_K_per_cm3": 6.4e+20, "valence_top_at": "Γ", "distance_to_the_next_valence_band_of_its_spin_eV": 0.0, "distance_to_the_valence_top_of_the_other_spin_eV": 0.01}, "structure": {"cell": {"a": 7.521, "c": 9.43}, "sites": [["Cs", "1a", 0, 0, 0], ["Cs", "2d", "1/3", "2/3", 0.2828], ["Na", "2d", "1/3", "2/3", 0.8486], ["Pu", "1b", 0, 0, 0.5], ["Cl", "3e", 0.5, 0, 0], ["Cl", "6i", 0.1618, 0.8382, 0.6604]], "relaxed_in": "r²SCAN+rVV10", "starting_structure": "a calculated one from the Alexandria database"}, "ground_state": {"method": "r²SCAN+rVV10", "program": "dft", "energy_above_hull_meV_per_atom": 35, "magnetic_order": "ferromagnetic", "kind_of_order_is_decided_in_this_method": false}, "notes_on_the_results": {"notes": ["Electrons, whose edge lies at A: 110 mₑ in the ab plane and 38.2 along c, with a harmonic mean of 68. Their density-of-states mass, that of one band with both spins which would hold as many carriers as all their valleys do, is 8.21 mₑ. At the edge's own wavevector, the next band of its spin lies 0.42 eV higher. Among the states within 0.1 eV of the edge, that vertical distance falls to about 0.21 eV. The other spin's edge lies about 1.08 eV higher.", "The valence band comes within 0.02 eV of its top at A too.", "Holes, whose edge lies at Γ: 2.51 mₑ in the ab plane and 3400 along c, with a harmonic mean of 3.76. Their band comes within 0.02 eV of that edge at A, where the gap counts as direct. Their density-of-states mass, that of one band with both spins which would hold as many carriers as all their valleys do, is 8.66 mₑ. Two bands of one spin meet at the edge, to within 5 meV. The other spin's edge lies about 0.01 eV lower.", "The gap of these bands, 0.43 eV, is well under HSE06's, 1.50, so their edges may be other states than the real ones, or have other shapes.", "The remaining notes are on the crystal's structure and ground state.", "The ground state's moments on plutonium are the spins alone, without the orbital moments that spin–orbit coupling brings. The real moments on plutonium, and their order, may be quite different, or they may vanish.", "The magnetic order is undecided, since the lowest states are too close to rank with confidence. The spins lie 7.5 Å or more apart and hardly couple, so they would be paramagnetic at all but the lowest temperatures."], "on_the_method": {"known_error": "We have no test on magnets or on bands as narrow as its electrons' and holes', whose masses depend strongly on the functional, and whose real carriers often hop as small polarons."}}, "run_times": {"this_property": ["r²SCAN+rVV10 single point with band energies, 5 runs (15 atoms, 144 k-points, spin-polarised): from 66 s to 2.8 min (both of those: bands at 320 k-points) on 16 vCPUs, summing to 9.3 min.", "BoltzTraP2, band interpolation and Boltzmann transport (15 atoms, 9 bands, 388 irreducible k-points): 4 s on 4 vCPUs (AMD EPYC).", "Together these used 2.5 vCPU-hours."]}}